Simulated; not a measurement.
{"formula": "Ca2MgZn4Si3", "space_group": "P-4m2", "property": "plasma frequency and Fermi velocity", "method": {"name": "r²SCAN", "program": "The DFT code and BoltzTraP2 26.3.1", "known_error": "In our tests on 28 metals, its plasma frequencies missed the measured ones by 13% in the median and were mostly too high, most of all in the magnets Fe and FeSn, at 1.7 and 2.6 times the measured."}, "notes": ["BoltzTraP2 interpolated the bands from 702 irreducible k-points. The sums over the Fermi surface are at 300 K, without spin–orbit coupling. The plasma frequency is Drude's, unscreened. All electrons are taken to have one mean free path λ, which isn't calculated. Correlations that make electrons heavier are left out."], "structure": {"cell": {"a": 4.119, "c": 10.863}, "sites": [["Ca", "2g", 0, 0.5, 0.2635], ["Mg", "1a", 0, 0, 0], ["Zn", "1c", 0.5, 0.5, 0.5], ["Zn", "1d", 0, 0, 0.5], ["Zn", "2g", 0, 0.5, 0.8545], ["Si", "1b", 0.5, 0.5, 0], ["Si", "2g", 0, 0.5, 0.6342]], "relaxed_in": "r²SCAN", "starting_structure": "a calculated one from the Alexandria database"}, "values": {"plasma_frequency_eV": 3.71, "rms_fermi_velocity_1e5_m_per_s": 7.02, "resistivity_times_mean_free_path_1e-16_ohm_m2": 26.8, "lowest_plasma_frequency_eV": 1.47, "highest_plasma_frequency_eV": 4.43, "resistivity_times_mean_free_path_along_best_axis_1e-16_ohm_m2": 19.3, "resistivity_times_mean_free_path_along_worst_axis_1e-16_ohm_m2": 128}, "ground_state": {"method": "r²SCAN", "program": "dft", "energy_above_hull_meV_per_atom": 43, "magnetic_order": "none"}, "notes_on_the_results": {"notes": ["The plasma frequency is 4.43 eV in the ab plane and 1.47 along c, with a root mean square of 3.71. On their own k-mesh, these sums have 0.20 states per eV and atom at the Fermi level.", "The resistivity times λ is 19.3 × 10⁻¹⁶ Ω m² in the ab plane and 128 along c, with a harmonic mean of 26.8."]}, "run_times": {"this_property": ["r²SCAN single point with band energies (10 atoms, 256 k-points, bands at 50 k-points): 23 s on 4 vCPUs (AMD EPYC).", "r²SCAN single point with band energies, 6 runs (10 atoms, 256 k-points): from 12 s (bands at 126 k-points) to 25 s (bands at 702 k-points) on 16 vCPUs (AMD EPYC), summing to 1.8 min.", "BoltzTraP2, band interpolation and Boltzmann transport, 4 runs (10 atoms, 4 bands): from 4 s (50 irreducible k-points) to 7 s (702 irreducible k-points) on 4 vCPUs (AMD EPYC), summing to 22 s.", "Together these used 32 vCPU-minutes."]}}